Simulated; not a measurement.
{"formula": "Sr2YbOsO6", "space_group": "P2_1/c", "property": "refractive index and optical absorption", "method": {"name": "r²SCAN by independent particles, moved to HSE06's gap, without excitons, local fields, phonons or spin–orbit coupling", "program": "dft", "known_error": "We have no test on compounds of ytterbium, and in our tests on 54 other crystals with direct gaps over 1.2 eV, it missed the refractive index measured below the gap by 3% on average."}, "notes": ["Spin–orbit coupling, which is left out, splits a partly filled f shell, and may change the gap and this spectrum markedly.", "The onsets share the error of HSE06's gap. In our one test on a magnet of a 4d or 5d metal HSE06's gap was about 2 eV wider than the measured one, and in 44 magnetic insulators of 3d metals it missed by 0.7 eV on average.", "Coordinates of k are in the reciprocal axes of the conventional cell.", "The remaining notes are on the crystal's structure and ground state.", "r²SCAN binds trivalent Yb too weakly, by about 0.6 eV for each Yb atom beyond its usual error, and divalent YbCl₂ by 0.4, in our tests against measurement. It also puts Yb's filled 4f levels too high, which narrows the gap of a compound of divalent Yb or closes it.", "Beside the open 4f shell of trivalent Ce, Eu or Yb, the gap in r²SCAN usually opens at the 4f levels, and was 4 to 8 times too narrow in our tests on five oxides.", "The magnetic orders were compared without spin–orbit coupling, which is strong on Os, and can change which is lowest.", "r²SCAN can choose the wrong magnetic order, or give one to a crystal that really has none."], "caution": "Some of these results are doubtful; see the notes after them.", "values": {"refractive_index_at_long_wavelengths": 2.22, "electronic_permittivity": 4.92, "refractive_index_at_589_nm": 2.47, "refractive_index_at_589_nm_by_polarisation": {"perpendicular to the ab plane": 2.24, "along a": 2.52, "along b": 2.64}, "birefringence_at_long_wavelengths": 0.133, "birefringence_at_589_nm": 0.404, "abbe_number": null, "onset_of_direct_absorption_at_1_per_μm_eV": 2.37, "onset_above_band_gap_eV": 0.23, "onset_of_direct_absorption_at_10_per_μm_eV": 2.41, "direct_absorption_at_589_nm_per_μm": 0, "efficiency_of_an_ideal_solar_cell_0.5_μm_thick_by_direct_absorption_percent": 12.9}, "structure": {"cell": {"a": 5.749, "b": 5.782, "c": 9.957, "beta": 125.15}, "sites": [["Sr", "4e", 0.2568, 0.0308, 0.7505], ["Yb", "2a", 0, 0, 0], ["Os", "2d", 0.5, 0, 0.5], ["O", "4e", 0.1961, 0.0146, 0.2644], ["O", "4e", 0.2665, 0.7029, 0.0353], ["O", "4e", 0.3351, 0.2301, 0.036]], "relaxed_in": "r²SCAN", "starting_structure": "a guess, made by putting other elements into another crystal's structure, and relaxing or resizing it with learned potentials"}, "ground_state": {"method": "r²SCAN", "program": "dft", "energy_above_hull_meV_per_atom": 0, "magnetic_order": "antiferromagnetic"}, "notes_on_the_results": {"notes": ["The shift to HSE06's gap, of 2.13 eV, is probably set by d or f levels. It would then be false for the other transitions, and this spectrum far from the real one.", "Every transition is moved up by 2.13 eV, which makes the least direct gap 2.37 eV, as in HSE06. The band gap in HSE06 is 2.14 eV, and without phonons nothing is absorbed between the two.", "The transition across r²SCAN's least direct gap, at the zone-boundary point k = (0.5, 0.5, 0), is weak: its Kane energy 2|p|²/m is 0.03 eV, as a mean over polarisations. No transition at that point up to 3.0 eV higher has a mean Kane energy of 1 eV. But absorption is strong just above that gap, so the transition across the least direct gap doesn't describe the edge.", "Some polarisation reaches 1 per μm at 2.37 eV, and at 2.54 eV all of them do, a spread of 0.17 eV. The first polarisation lies along b and the last perpendicular to the ab plane, 90° apart.", "Up to 9 eV, the mean ε₂, smoothed by 0.1 eV, has 5 peaks, of which the lowest in energy and the most prominent are 4.3 at 2.7 eV, 4.2 at 3.9 eV, 2.4 at 5.2 eV and 4.6 at 6.3 eV.", "The mean index rises by 0.4247 from 656 to 486 nm, for an Abbe number of 3.5, which doesn't count, since the crystal absorbs at or near those wavelengths.", "Sunlight (AM1.5G) offers 11.6 mA/cm² above the band gap of 2.14 eV, of which a film 500 nm thick on a mirror, with no reflection at its front, absorbs 7.6 by direct transitions. With only the radiative loss of a perfect absorber with that gap, a film's efficiency would be 12.9%. That is as uncertain as the absorption near the edge.", "The shift exceeds the gap that it corrects, so the strength of the absorption near the edge is uncertain. Where that absorption is strong, the index is uncertain too, even at long wavelengths. In a magnet one shift for all transitions is crude, and those within an ion's own shell, which colour many such crystals, are missing. If p, d or f levels of Os form a band edge, spin–orbit coupling mixes them, which can brighten a weak or forbidden transition, though not one that parity forbids, and can shrink the spread between polarisations. r²SCAN misplaces the f levels of Yb, so the transitions from or to them are unreliable.", "HSE06 can hold up moments and open a false gap in a compound of a 4d or 5d metal that is really a metal, as many ruthenates and molybdates are."]}, "run_times": {"this_property": ["HSE06 single point with band energies (20 atoms, 36 k-points, bands at 7 k-points, spin-polarised): 36 min on 16 vCPUs (Intel Xeon).", "r²SCAN single point with independent-particle optics, 2 runs (20 atoms, 150 k-points, spin-polarised): 5.5 min (1 k-point for the optics, 64 empty bands) and 16 min (99 empty bands, k·p interpolation between the k-points) on 32 vCPUs (Intel Xeon).", "Together these used 21 vCPU-hours."]}}